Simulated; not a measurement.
{"material": "amorphous Zn₀.₉Ge₀.₁O₁.₁ on GaN", "family": "amorphous insulators on GaN and silicon carbide", "design": {"channel": "GaN", "host": "Zn", "guest": "Ge", "share": 0.1, "nitrogen": 0}, "what": "one periodic stack of amorphous Zn₀.₉Ge₀.₁O₁.₁ and GaN(0001), with two interfaces", "formula": "Ga120Zn62Ge7H18N120O85", "method": "Quenched from the melt with the learned potential PET-MAD, and partly relaxed in r²SCAN with the channel's inner planes held. The barriers use this stack's line-up, HSE06 edges for the channel, and dielectric-dependent PBE0 edges for the vibrating glass. The channel is two mirrored halves, whose backs are capped with hydrogen and face each other across a gap.", "check_against_measurements": {"summary": "Barriers for holes were compared with 18 photoemission values from three groups, mostly of simple oxides on GaN. A change of insulator within one group's values was 0.63 eV off, against 1.03 eV for predicting no change, but among the metal oxides alone it was hardly better than predicting no change. Barriers for electrons failed the same check (1.6 eV off, no better than no change), and oxynitrides, the interface's own dipole and the other properties are unchecked.", "properties": {"barrier for holes": {"bar": "missed, with an error in a change of 0.63 eV, where 0.5 was allowed and predicting no change gives 1.03", "least_change_taken_as_resolved": "0.65 eV"}}, "failed": {"barrier for electrons": "an error in a change of 1.63 eV, against a bar of 0.50 and 1.60 for predicting no change"}}, "known_limit": "Against 12 measured cases on GaN and SiC, ten of this method's conduction edges were within about 0.8 eV, as often high as low. MgO's was about 3 eV too low, and that of an oxide of Al and Ti 1.5 eV too high. So a change in the barrier for electrons between insulators was no better than predicting none.", "caveats": ["By our own rule, a cell is partly crystallised if its cations' strongest Bragg peak is over half a perfect crystal's. Glassy ones have 0.15 to 0.4 of it, and some lie between.", "The hybrid's gaps of these glasses can miss those of real films by about 2 eV either way. Silica's is 9.9 eV against a measured 8.9 (Afanas'ev and Stesmans, 2000), and MgO's barriers on GaN are 2.3 eV for holes and 0.1 for electrons, against a measured 1.2 and 2.8 (Supardan and colleagues, 2019)."], "against_photoemission": "This very pair wasn't compared. In the check's ZnO on GaN, the barrier for holes is 0.71 eV below one group's measured value. This design may miss by another amount.", "quench_ps": 13.8, "partly_crystallised": false, "strongest_bragg_peak_of_the_cations": 0.409, "barriers_ev": {"electrons": -0.681, "holes": 0.929}, "r2scan_gap_at_one_k_point_ev": 1.551, "largest_force_left_ev_angstrom": 0.968, "structure_from_learned_potential": {"lattice_angstrom": [[9.567, 5.524, 0.0], [-9.567, 5.524, 0.0], [0.0, 0.0, 50.215]], "sites_fractional": [["Ga", 0.9995, 0.5029, 0.5587], ["Ga", 0.1665, 0.8351, 0.558], ["Ga", 0.0009, 0.0001, 0.5602], ["Ga", 0.1721, 0.3367, 0.5588], ["Ga", 0.3312, 0.6653, 0.5601], ["Ga", 0.3304, 0.1667, 0.5577], ["Ga", 0.5051, 0.504, 0.5573], ["Ga", 0.6654, 0.8348, 0.5591], ["Ga", 0.4983, 0.0004, 0.5577], ["Ga", 0.6651, 0.3313, 0.5578], ["Ga", 0.8325, 0.6699, 0.5575], ["Ga", 0.8343, 0.1662, 0.5586], ["N", 0.1664, 0.6667, 0.5463], ["N", 0.3328, 0.0013, 0.5453], ["N", 0.1647, 0.1685, 0.5459], ["N", 0.3353, 0.5026, 0.5461], ["N", 0.4962, 0.832, 0.5462], ["N", 0.4997, 0.3327, 0.5454], ["N", 0.6684, 0.6713, 0.5449], ["N", 0.8346, 0.0003, 0.5465], ["N", 0.6674, 0.166, 0.5457], ["N", 0.8324, 0.5002, 0.5461], ["N", 0.0006, 0.8349, 0.5456], ["N", 0.0031, 0.3365, 0.5468], ["Ga", 0.167, 0.6667, 0.5073], ["Ga", 0.3333, 0.0002, 0.5067], ["Ga", 0.1659, 0.1666, 0.5071], ["Ga", 0.3334, 0.5006, 0.5071], ["Ga", 0.4994, 0.8327, 0.5073], ["Ga", 0.4999, 0.3331, 0.5068], ["Ga", 0.667, 0.6677, 0.5066], ["Ga", 0.8338, 0.9997, 0.5075], ["Ga", 0.6669, 0.1663, 0.5069], ["Ga", 0.8334, 0.5001, 0.507], ["Ga", 0.0002, 0.834, 0.507], ["Ga", 0.0006, 0.3338, 0.5074], ["N", 0.0, 0.5, 0.4943], ["N", 0.1667, 0.8333, 0.4943], ["N", 0.0, 0.0, 0.4943], ["N", 0.1667, 0.3333, 0.4943], ["N", 0.3333, 0.6667, 0.4943], ["N", 0.3333, 0.1667, 0.4943], ["N", 0.5, 0.5, 0.4943], ["N", 0.6667, 0.8333, 0.4943], ["N", 0.5, 0.0, 0.4943], ["N", 0.6667, 0.3333, 0.4943], ["N", 0.8333, 0.6667, 0.4943], ["N", 0.8333, 0.1667, 0.4943], ["Ga", 0.0, 0.5, 0.4553], ["Ga", 0.1667, 0.8333, 0.4553], ["Ga", 0.0, 0.0, 0.4553], ["Ga", 0.1667, 0.3333, 0.4553], ["Ga", 0.3333, 0.6667, 0.4553], ["Ga", 0.3333, 0.1667, 0.4553], ["Ga", 0.5, 0.5, 0.4553], ["Ga", 0.6667, 0.8333, 0.4553], ["Ga", 0.5, 0.0, 0.4553], ["Ga", 0.6667, 0.3333, 0.4553], ["Ga", 0.8333, 0.6667, 0.4553], ["Ga", 0.8333, 0.1667, 0.4553], ["N", 0.1667, 0.6667, 0.4426], ["N", 0.3333, 1.0, 0.4426], ["N", 0.1667, 0.1667, 0.4426], ["N", 0.3333, 0.5, 0.4426], ["N", 0.5, 0.8333, 0.4426], ["N", 0.5, 0.3333, 0.4426], ["N", 0.6667, 0.6667, 0.4426], ["N", 0.8333, 1.0, 0.4426], ["N", 0.6667, 0.1667, 0.4426], ["N", 0.8333, 0.5, 0.4426], ["N", 0.0, 0.8333, 0.4426], ["N", 1.0, 0.3333, 0.4426], ["Ga", 0.1667, 0.6667, 0.4036], ["Ga", 0.3333, 1.0, 0.4036], ["Ga", 0.1667, 0.1667, 0.4036], ["Ga", 0.3333, 0.5, 0.4036], ["Ga", 0.5, 0.8333, 0.4036], ["Ga", 0.5, 0.3333, 0.4036], ["Ga", 0.6667, 0.6667, 0.4036], ["Ga", 0.8333, 1.0, 0.4036], ["Ga", 0.6667, 0.1667, 0.4036], ["Ga", 0.8333, 0.5, 0.4036], ["Ga", 0.0, 0.8333, 0.4036], ["Ga", 1.0, 0.3333, 0.4036], ["N", 0.0, 0.5, 0.3908], ["N", 0.1667, 0.8333, 0.3908], ["N", 0.0, 0.0, 0.3908], ["N", 0.1667, 0.3333, 0.3908], ["N", 0.3333, 0.6667, 0.3908], ["N", 0.3333, 0.1667, 0.3908], ["N", 0.5, 0.5, 0.3908], ["N", 0.6667, 0.8333, 0.3908], ["N", 0.5, 0.0, 0.3908], ["N", 0.6667, 0.3333, 0.3908], ["N", 0.8333, 0.6667, 0.3908], ["N", 0.8333, 0.1667, 0.3908], ["Ga", 0.0, 0.5, 0.3519], ["Ga", 0.1667, 0.8333, 0.3519], ["Ga", 0.0, 0.0, 0.3519], ["Ga", 0.1667, 0.3333, 0.3519], ["Ga", 0.3333, 0.6667, 0.3519], ["Ga", 0.3333, 0.1667, 0.3519], ["Ga", 0.5, 0.5, 0.3519], ["Ga", 0.6667, 0.8333, 0.3519], ["Ga", 0.5, 0.0, 0.3519], ["Ga", 0.6667, 0.3333, 0.3519], ["Ga", 0.8333, 0.6667, 0.3519], ["Ga", 0.8333, 0.1667, 0.3519], ["N", 0.1667, 0.6667, 0.3391], ["N", 0.3333, 1.0, 0.3391], ["N", 0.1667, 0.1667, 0.3391], ["N", 0.3333, 0.5, 0.3391], ["N", 0.5, 0.8333, 0.3391], ["N", 0.5, 0.3333, 0.3391], ["N", 0.6667, 0.6667, 0.3391], ["N", 0.8333, 1.0, 0.3391], ["N", 0.6667, 0.1667, 0.3391], ["N", 0.8333, 0.5, 0.3391], ["N", 0.0, 0.8333, 0.3391], ["N", 1.0, 0.3333, 0.3391], ["H", 0.3333, 1.0, 0.3188], ["H", 0.1667, 0.1667, 0.3188], ["H", 0.3333, 0.5, 0.3188], ["H", 0.5, 0.8333, 0.3188], ["H", 0.6667, 0.6667, 0.3188], ["H", 0.6667, 0.1667, 0.3188], ["H", 0.8333, 0.5, 0.3188], ["H", 0.0, 0.8333, 0.3188], ["H", 1.0, 0.3333, 0.3188], ["Ga", 0.9982, 0.4988, 0.9996], ["Ga", 0.1637, 0.8314, 0.9985], ["Ga", 0.0023, 0.9998, 0.0027], ["Ga", 0.1689, 0.3321, 0.0014], ["Ga", 0.3314, 0.6669, 0.9999], ["Ga", 0.3353, 0.1646, 0.0006], ["Ga", 0.4987, 0.4975, 0.9991], ["Ga", 0.6634, 0.8268, 0.9997], ["Ga", 0.4986, 0.9951, 0.9994], ["Ga", 0.6642, 0.3287, 0.9981], ["Ga", 0.831, 0.6636, 0.0006], ["Ga", 0.8294, 0.1593, 0.9992], ["N", 0.164, 0.6655, 0.0125], ["N", 0.331, 0.9962, 0.0124], ["N", 0.1695, 0.1666, 0.0138], ["N", 0.3328, 0.4998, 0.0126], ["N", 0.4993, 0.8311, 0.013], ["N", 0.4997, 0.3315, 0.0126], ["N", 0.6642, 0.6627, 0.0134], ["N", 0.8316, 0.9956, 0.0128], ["N", 0.666, 0.1639, 0.012], ["N", 0.8306, 0.4946, 0.0123], ["N", 0.999, 0.8313, 0.0132], ["N", 0.9981, 0.3295, 0.012], ["Ga", 0.1664, 0.6667, 0.0513], ["Ga", 0.3329, 0.999, 0.0512], ["Ga", 0.1677, 0.1671, 0.0523], ["Ga", 0.3341, 0.5007, 0.0515], ["Ga", 0.5001, 0.8332, 0.0515], ["Ga", 0.5006, 0.3336, 0.0513], ["Ga", 0.6663, 0.6663, 0.0516], ["Ga", 0.8324, 0.9993, 0.0516], ["Ga", 0.6666, 0.1666, 0.051], ["Ga", 0.8327, 0.4988, 0.0512], ["Ga", 0.0002, 0.8325, 0.0518], ["Ga", 0.9994, 0.3329, 0.0512], ["N", 0.0, 0.5, 0.0645], ["N", 0.1667, 0.8333, 0.0645], ["N", 0.0, 0.0, 0.0645], ["N", 0.1667, 0.3333, 0.0645], ["N", 0.3333, 0.6667, 0.0645], ["N", 0.3333, 0.1667, 0.0645], ["N", 0.5, 0.5, 0.0645], ["N", 0.6667, 0.8333, 0.0645], ["N", 0.5, 0.0, 0.0645], ["N", 0.6667, 0.3333, 0.0645], ["N", 0.8333, 0.6667, 0.0645], ["N", 0.8333, 0.1667, 0.0645], ["Ga", 0.0, 0.5, 0.1034], ["Ga", 0.1667, 0.8333, 0.1034], ["Ga", 0.0, 0.0, 0.1034], ["Ga", 0.1667, 0.3333, 0.1034], ["Ga", 0.3333, 0.6667, 0.1034], ["Ga", 0.3333, 0.1667, 0.1034], ["Ga", 0.5, 0.5, 0.1034], ["Ga", 0.6667, 0.8333, 0.1034], ["Ga", 0.5, 0.0, 0.1034], ["Ga", 0.6667, 0.3333, 0.1034], ["Ga", 0.8333, 0.6667, 0.1034], ["Ga", 0.8333, 0.1667, 0.1034], ["N", 0.1667, 0.6667, 0.1162], ["N", 0.3333, 1.0, 0.1162], ["N", 0.1667, 0.1667, 0.1162], ["N", 0.3333, 0.5, 0.1162], ["N", 0.5, 0.8333, 0.1162], ["N", 0.5, 0.3333, 0.1162], ["N", 0.6667, 0.6667, 0.1162], ["N", 0.8333, 1.0, 0.1162], ["N", 0.6667, 0.1667, 0.1162], ["N", 0.8333, 0.5, 0.1162], ["N", 0.0, 0.8333, 0.1162], ["N", 1.0, 0.3333, 0.1162], ["Ga", 0.1667, 0.6667, 0.1552], ["Ga", 0.3333, 1.0, 0.1552], ["Ga", 0.1667, 0.1667, 0.1552], ["Ga", 0.3333, 0.5, 0.1552], ["Ga", 0.5, 0.8333, 0.1552], ["Ga", 0.5, 0.3333, 0.1552], ["Ga", 0.6667, 0.6667, 0.1552], ["Ga", 0.8333, 1.0, 0.1552], ["Ga", 0.6667, 0.1667, 0.1552], ["Ga", 0.8333, 0.5, 0.1552], ["Ga", 0.0, 0.8333, 0.1552], ["Ga", 1.0, 0.3333, 0.1552], ["N", 0.0, 0.5, 0.1679], ["N", 0.1667, 0.8333, 0.1679], ["N", 0.0, 0.0, 0.1679], ["N", 0.1667, 0.3333, 0.1679], ["N", 0.3333, 0.6667, 0.1679], ["N", 0.3333, 0.1667, 0.1679], ["N", 0.5, 0.5, 0.1679], ["N", 0.6667, 0.8333, 0.1679], ["N", 0.5, 0.0, 0.1679], ["N", 0.6667, 0.3333, 0.1679], ["N", 0.8333, 0.6667, 0.1679], ["N", 0.8333, 0.1667, 0.1679], ["Ga", 0.0, 0.5, 0.2069], ["Ga", 0.1667, 0.8333, 0.2069], ["Ga", 0.0, 0.0, 0.2069], ["Ga", 0.1667, 0.3333, 0.2069], ["Ga", 0.3333, 0.6667, 0.2069], ["Ga", 0.3333, 0.1667, 0.2069], ["Ga", 0.5, 0.5, 0.2069], ["Ga", 0.6667, 0.8333, 0.2069], ["Ga", 0.5, 0.0, 0.2069], ["Ga", 0.6667, 0.3333, 0.2069], ["Ga", 0.8333, 0.6667, 0.2069], ["Ga", 0.8333, 0.1667, 0.2069], ["N", 0.1667, 0.6667, 0.2196], ["N", 0.3333, 1.0, 0.2196], ["N", 0.1667, 0.1667, 0.2196], ["N", 0.3333, 0.5, 0.2196], ["N", 0.5, 0.8333, 0.2196], ["N", 0.5, 0.3333, 0.2196], ["N", 0.6667, 0.6667, 0.2196], ["N", 0.8333, 1.0, 0.2196], ["N", 0.6667, 0.1667, 0.2196], ["N", 0.8333, 0.5, 0.2196], ["N", 0.0, 0.8333, 0.2196], ["N", 1.0, 0.3333, 0.2196], ["H", 0.3333, 1.0, 0.2399], ["H", 0.1667, 0.1667, 0.2399], ["H", 0.3333, 0.5, 0.2399], ["H", 0.5, 0.8333, 0.2399], ["H", 0.6667, 0.6667, 0.2399], ["H", 0.6667, 0.1667, 0.2399], ["H", 0.8333, 0.5, 0.2399], ["H", 0.0, 0.8333, 0.2399], ["H", 1.0, 0.3333, 0.2399], ["Zn", 0.1089, 0.3369, 0.6712], ["O", 0.8784, 0.583, 0.7008], ["Zn", 0.9345, 0.4371, 0.7072], ["Zn", 0.2241, 0.4849, 0.7504], ["O", 0.66, 0.8254, 0.9631], ["Ge", 0.5358, 0.1289, 0.8817], ["Zn", 0.6677, 0.5017, 0.9498], ["O", 0.7593, 0.9704, 0.6888], ["Ge", 0.6618, 0.2475, 0.8003], ["Zn", 0.8279, 0.9777, 0.9496], ["O", 0.864, 0.5097, 0.878], ["Zn", 0.9893, 0.3636, 0.797], ["O", 0.5405, 0.4482, 0.6957], ["Zn", 0.1426, 0.0023, 0.7579], ["Zn", 0.3282, 0.0051, 0.6105], ["O", 0.0862, 0.3239, 0.768], ["O", 0.5237, 0.6234, 0.6408], ["O", 0.3204, 0.0296, 0.6487], ["Ge", 0.053, 0.2175, 0.8513], ["O", 0.0257, 0.0151, 0.965], ["O", 0.3238, 0.9848, 0.7507], ["O", 0.1178, 0.9072, 0.8798], ["O", 0.8025, 0.2756, 0.7798], ["O", 0.2535, 0.158, 0.781], ["O", 0.008, 0.4895, 0.9624], ["Zn", 0.4812, 0.5215, 0.8323], ["Zn", 0.8668, 0.9151, 0.6698], ["O", 0.3895, 0.4524, 0.7455], ["Zn", 0.5973, 0.9077, 0.7125], ["Zn", 0.9944, 0.8289, 0.614], ["O", 0.039, 0.3617, 0.8636], ["O", 0.1237, 0.5474, 0.8112], ["O", 0.6775, 0.8097, 0.8665], ["O", 0.1639, 0.3098, 0.9635], ["Zn", 0.2877, 0.8123, 0.7665], ["O", 0.6441, 0.3257, 0.9616], ["O", 0.379, 0.5813, 0.8583], ["O", 0.9949, 0.5044, 0.5972], ["Zn", 0.2734, 0.85, 0.886], ["O", 0.473, 0.7851, 0.814], ["Zn", 0.0147, 0.2261, 0.7343], ["Zn", 0.1501, 0.1667, 0.6148], ["O", 0.1262, 0.5399, 0.7231], ["O", 0.5755, 0.2986, 0.8911], ["O", 0.9281, 0.3436, 0.6717], ["O", 0.9981, 0.2089, 0.818], ["Zn", 0.3225, 0.6071, 0.8013], ["Zn", 0.9814, 0.822, 0.9489], ["Zn", 0.499, 0.1613, 0.9449], ["Zn", 0.1673, 0.678, 0.6152], ["O", 0.2302, 0.5517, 0.6698], ["Zn", 0.1679, 0.8672, 0.6651], ["Zn", 0.1844, 0.5477, 0.8518], ["Zn", 0.3753, 0.0771, 0.788], ["O", 0.1091, 0.1773, 0.6524], ["Zn", 0.8862, 0.6594, 0.6632], ["Zn", 0.7052, 0.5727, 0.713], ["Zn", 0.4105, 0.9053, 0.8317], ["Zn", 0.0366, 0.7631, 0.7162], ["Zn", 0.4945, 0.8332, 0.6114], ["O", 0.7023, 0.155, 0.871], ["Zn", 0.4858, 0.6591, 0.9493], ["O", 0.5195, 0.5062, 0.5934], ["O", 0.5512, 0.0653, 0.8033], ["O", 0.3531, 0.6814, 0.7623], ["O", 0.8313, 0.6709, 0.5943], ["Zn", 0.5604, 0.8892, 0.7845], ["O", 0.6514, 0.6252, 0.8096], ["O", 0.5217, 0.7143, 0.9101], ["O", 0.6478, 0.83, 0.5952], ["O", 0.1728, 0.8374, 0.5947], ["O", 0.0539, 0.7161, 0.6405], ["Zn", 0.7089, 0.7438, 0.9091], ["O", 0.8311, 0.662, 0.9645], ["Zn", 0.7482, 0.1462, 0.751], ["Zn", 0.8544, 0.3469, 0.8603], ["Ge", 0.2445, 0.6496, 0.6988], ["O", 0.8392, 0.182, 0.5952], ["O", 0.0042, 0.0447, 0.738], ["O", 0.4294, 0.7147, 0.705], ["O", 0.6886, 0.7118, 0.7321], ["O", 0.1797, 0.3461, 0.5973], ["O", 0.4103, 0.0677, 0.8554], ["O", 0.3187, 0.6539, 0.5979], ["Zn", 0.1649, 0.2505, 0.7972], ["Zn", 0.8618, 0.8553, 0.7422], ["O", 0.1446, 0.8188, 0.9618], ["O", 0.697, 0.5663, 0.9126], ["O", 0.5441, 0.2909, 0.7857], ["O", 0.1556, 0.2839, 0.7054], ["Zn", 0.669, 0.1548, 0.6107], ["Zn", 0.9981, 0.3229, 0.9534], ["Zn", 0.4992, 0.6559, 0.7401], ["Zn", 0.7493, 0.531, 0.8216], ["Zn", 0.3954, 0.8632, 0.9393], ["O", 0.4671, 0.8744, 0.8698], ["Zn", 0.741, 0.0077, 0.8688], ["O", 0.31, 0.1507, 0.7008], ["O", 0.636, 0.5297, 0.8569], ["O", 0.2128, 0.7915, 0.6976], ["Zn", 0.3593, 0.3451, 0.7125], ["O", 0.6623, 0.326, 0.5954], ["O", 0.4959, 0.0054, 0.9633], ["Zn", 0.3949, 0.0497, 0.716], ["O", 0.8457, 0.1491, 0.962], ["O", 0.3247, 0.1665, 0.5945], ["Zn", 0.0067, 0.3387, 0.606], ["O", 0.3411, 0.4382, 0.8043], ["O", 0.3328, 0.6783, 0.9633], ["Zn", 0.5533, 0.4818, 0.6589], ["O", 0.1595, 0.1633, 0.9165], ["O", 0.3968, 0.3401, 0.6388], ["Ge", 0.6907, 0.4736, 0.8844], ["O", 0.3245, 0.1653, 0.9629], ["O", 0.6657, 0.157, 0.6488], ["Zn", 0.0276, 0.0024, 0.897], ["O", 0.0198, 0.9982, 0.5963], ["O", 0.2128, 0.2224, 0.8492], ["O", 0.8549, 0.2467, 0.7213], ["Zn", 0.0998, 0.7186, 0.8183], ["Zn", 0.2425, 0.0787, 0.8603], ["Zn", 0.7739, 0.3508, 0.6562], ["O", 0.64, 0.9514, 0.7513], ["O", 0.495, 0.0041, 0.595], ["O", 0.9367, 0.066, 0.8693], ["O", 0.9231, 0.7099, 0.8323], ["Zn", 0.4964, 0.3301, 0.6085], ["O", 0.454, 0.0452, 0.9112], ["Zn", 0.1039, 0.0792, 0.7028], ["O", 0.8823, 0.8843, 0.9218], ["Zn", 0.6881, 0.7059, 0.6156], ["Zn", 0.1473, 0.6533, 0.946], ["Ge", 0.1772, 0.1669, 0.9501], ["O", 0.5025, 0.5067, 0.9627], ["O", 0.2627, 0.8746, 0.8023], ["O", 0.2572, 0.7387, 0.9154], ["Zn", 0.368, 0.5015, 0.6146], ["O", 0.7558, 0.3614, 0.8269], ["O", 0.5457, 0.0445, 0.6994], ["Zn", 0.776, 0.1494, 0.6847], ["Zn", 0.4834, 0.0123, 0.6622], ["Ge", 0.4899, 0.7319, 0.8764], ["O", 0.8429, 0.7888, 0.6427], ["Zn", 0.0005, 0.7079, 0.868], ["Zn", 0.2927, 0.1833, 0.6619], ["O", 0.4199, 0.8348, 0.6453], ["O", 0.024, 0.8913, 0.6872], ["Zn", 0.4261, 0.3713, 0.7772], ["O", 0.0091, 0.8082, 0.751], ["Zn", 0.4411, 0.6949, 0.6636], ["Zn", 0.7588, 0.7457, 0.8389], ["O", 0.7357, 0.4882, 0.6451], ["O", 0.1753, 0.7157, 0.8555], ["Zn", 0.822, 0.5062, 0.6094]]}, "structure_after_r2scan": {"lattice_angstrom": [[9.567, 5.524, 0.0], [-9.567, 5.524, 0.0], [0.0, 0.0, 50.215]], "sites_fractional": [["Ga", 0.001, 0.503, 0.5588], ["Ga", 0.1694, 0.8365, 0.5581], ["Ga", 0.0034, 0.0015, 0.5605], ["Ga", 0.1745, 0.3372, 0.5595], ["Ga", 0.3343, 0.6664, 0.5604], ["Ga", 0.3326, 0.1671, 0.5582], ["Ga", 0.5056, 0.5029, 0.5573], ["Ga", 0.6681, 0.8345, 0.5594], ["Ga", 0.5018, 0.0014, 0.5582], ["Ga", 0.6665, 0.3317, 0.5581], ["Ga", 0.8347, 0.6715, 0.5581], ["Ga", 0.8362, 0.1663, 0.5589], ["N", 0.1688, 0.6675, 0.5466], ["N", 0.3361, 0.0023, 0.5456], ["N", 0.1675, 0.1696, 0.5462], ["N", 0.3364, 0.5032, 0.5463], ["N", 0.4991, 0.8329, 0.5466], ["N", 0.5012, 0.3322, 0.5454], ["N", 0.67, 0.6708, 0.5452], ["N", 0.8365, 0.0006, 0.5466], ["N", 0.6697, 0.167, 0.5459], ["N", 0.834, 0.5013, 0.5465], ["N", 0.003, 0.8361, 0.5458], ["N", 0.0052, 0.3368, 0.547], ["Ga", 0.1674, 0.6668, 0.5074], ["Ga", 0.3339, 0.0005, 0.5069], ["Ga", 0.1663, 0.1669, 0.5073], ["Ga", 0.3333, 0.5005, 0.5073], ["Ga", 0.4997, 0.8328, 0.5075], ["Ga", 0.5, 0.3329, 0.5068], ["Ga", 0.6674, 0.6678, 0.5068], ["Ga", 0.834, 0.9998, 0.5076], ["Ga", 0.6671, 0.1666, 0.507], ["Ga", 0.8334, 0.5004, 0.5072], ["Ga", 0.0004, 0.8342, 0.5072], ["Ga", 0.001, 0.3338, 0.5075], ["N", 0.0, 0.5, 0.4943], ["N", 0.1667, 0.8333, 0.4943], ["N", 0.0, 0.0, 0.4943], ["N", 0.1667, 0.3333, 0.4943], ["N", 0.3333, 0.6667, 0.4943], ["N", 0.3333, 0.1667, 0.4943], ["N", 0.5, 0.5, 0.4943], ["N", 0.6667, 0.8333, 0.4943], ["N", 0.5, 0.0, 0.4943], ["N", 0.6667, 0.3333, 0.4943], ["N", 0.8333, 0.6667, 0.4943], ["N", 0.8333, 0.1667, 0.4943], ["Ga", 0.0, 0.5, 0.4553], ["Ga", 0.1667, 0.8333, 0.4553], ["Ga", 0.0, 0.0, 0.4553], ["Ga", 0.1667, 0.3333, 0.4553], ["Ga", 0.3333, 0.6667, 0.4553], ["Ga", 0.3333, 0.1667, 0.4553], ["Ga", 0.5, 0.5, 0.4553], ["Ga", 0.6667, 0.8333, 0.4553], ["Ga", 0.5, 0.0, 0.4553], ["Ga", 0.6667, 0.3333, 0.4553], ["Ga", 0.8333, 0.6667, 0.4553], ["Ga", 0.8333, 0.1667, 0.4553], ["N", 0.1667, 0.6667, 0.4426], ["N", 0.3333, 1.0, 0.4426], ["N", 0.1667, 0.1667, 0.4426], ["N", 0.3333, 0.5, 0.4426], ["N", 0.5, 0.8333, 0.4426], ["N", 0.5, 0.3333, 0.4426], ["N", 0.6667, 0.6667, 0.4426], ["N", 0.8333, 1.0, 0.4426], ["N", 0.6667, 0.1667, 0.4426], ["N", 0.8333, 0.5, 0.4426], ["N", 0.0, 0.8333, 0.4426], ["N", 1.0, 0.3333, 0.4426], ["Ga", 0.1667, 0.6667, 0.4036], ["Ga", 0.3333, 1.0, 0.4036], ["Ga", 0.1667, 0.1667, 0.4036], ["Ga", 0.3333, 0.5, 0.4036], ["Ga", 0.5, 0.8333, 0.4036], ["Ga", 0.5, 0.3333, 0.4036], ["Ga", 0.6667, 0.6667, 0.4036], ["Ga", 0.8333, 1.0, 0.4036], ["Ga", 0.6667, 0.1667, 0.4036], ["Ga", 0.8333, 0.5, 0.4036], ["Ga", 0.0, 0.8333, 0.4036], ["Ga", 1.0, 0.3333, 0.4036], ["N", 0.0, 0.5, 0.3908], ["N", 0.1667, 0.8333, 0.3908], ["N", 0.0, 0.0, 0.3908], ["N", 0.1667, 0.3333, 0.3908], ["N", 0.3333, 0.6667, 0.3908], ["N", 0.3333, 0.1667, 0.3908], ["N", 0.5, 0.5, 0.3908], ["N", 0.6667, 0.8333, 0.3908], ["N", 0.5, 0.0, 0.3908], ["N", 0.6667, 0.3333, 0.3908], ["N", 0.8333, 0.6667, 0.3908], ["N", 0.8333, 0.1667, 0.3908], ["Ga", 0.0, 0.5, 0.3519], ["Ga", 0.1667, 0.8333, 0.3519], ["Ga", 0.0, 0.0, 0.3519], ["Ga", 0.1667, 0.3333, 0.3519], ["Ga", 0.3333, 0.6667, 0.3519], ["Ga", 0.3333, 0.1667, 0.3519], ["Ga", 0.5, 0.5, 0.3519], ["Ga", 0.6667, 0.8333, 0.3519], ["Ga", 0.5, 0.0, 0.3519], ["Ga", 0.6667, 0.3333, 0.3519], ["Ga", 0.8333, 0.6667, 0.3519], ["Ga", 0.8333, 0.1667, 0.3519], ["N", 0.1667, 0.6667, 0.3391], ["N", 0.3333, 1.0, 0.3391], ["N", 0.1667, 0.1667, 0.3391], ["N", 0.3333, 0.5, 0.3391], ["N", 0.5, 0.8333, 0.3391], ["N", 0.5, 0.3333, 0.3391], ["N", 0.6667, 0.6667, 0.3391], ["N", 0.8333, 1.0, 0.3391], ["N", 0.6667, 0.1667, 0.3391], ["N", 0.8333, 0.5, 0.3391], ["N", 0.0, 0.8333, 0.3391], ["N", 1.0, 0.3333, 0.3391], ["H", 0.3333, 1.0, 0.3188], ["H", 0.1667, 0.1667, 0.3188], ["H", 0.3333, 0.5, 0.3188], ["H", 0.5, 0.8333, 0.3188], ["H", 0.6667, 0.6667, 0.3188], ["H", 0.6667, 0.1667, 0.3188], ["H", 0.8333, 0.5, 0.3188], ["H", 0.0, 0.8333, 0.3188], ["H", 1.0, 0.3333, 0.3188], ["Ga", 0.9999, 0.5025, 0.9995], ["Ga", 0.1647, 0.8339, 0.9985], ["Ga", 0.0037, 0.0026, 0.0028], ["Ga", 0.17, 0.3349, 0.0017], ["Ga", 0.3331, 0.6699, 0.9999], ["Ga", 0.3362, 0.1673, 0.0009], ["Ga", 0.4995, 0.5002, 0.9991], ["Ga", 0.6645, 0.83, 0.9999], ["Ga", 0.4998, 0.9986, 0.9992], ["Ga", 0.6655, 0.3325, 0.9978], ["Ga", 0.8314, 0.6664, 0.0001], ["Ga", 0.8302, 0.162, 0.9993], ["N", 0.1656, 0.6683, 0.0124], ["N", 0.3321, 0.9987, 0.0123], ["N", 0.1707, 0.1691, 0.0138], ["N", 0.334, 0.5026, 0.0126], ["N", 0.5005, 0.8345, 0.013], ["N", 0.5009, 0.3343, 0.0125], ["N", 0.6653, 0.6652, 0.0132], ["N", 0.8332, 0.9986, 0.0127], ["N", 0.6671, 0.1673, 0.0118], ["N", 0.8319, 0.498, 0.012], ["N", 0.9997, 0.8335, 0.013], ["N", 0.999, 0.3324, 0.0119], ["Ga", 0.1666, 0.6671, 0.0513], ["Ga", 0.333, 0.9993, 0.0513], ["Ga", 0.1679, 0.1673, 0.0524], ["Ga", 0.3344, 0.5011, 0.0515], ["Ga", 0.5002, 0.8338, 0.0515], ["Ga", 0.5008, 0.3341, 0.0513], ["Ga", 0.6665, 0.6665, 0.0516], ["Ga", 0.8325, 0.9996, 0.0517], ["Ga", 0.6665, 0.1671, 0.051], ["Ga", 0.8327, 0.4993, 0.0511], ["Ga", 0.0001, 0.8325, 0.0517], ["Ga", 0.9994, 0.3333, 0.0513], ["N", 0.0, 0.5, 0.0645], ["N", 0.1667, 0.8333, 0.0645], ["N", 0.0, 0.0, 0.0645], ["N", 0.1667, 0.3333, 0.0645], ["N", 0.3333, 0.6667, 0.0645], ["N", 0.3333, 0.1667, 0.0645], ["N", 0.5, 0.5, 0.0645], ["N", 0.6667, 0.8333, 0.0645], ["N", 0.5, 0.0, 0.0645], ["N", 0.6667, 0.3333, 0.0645], ["N", 0.8333, 0.6667, 0.0645], ["N", 0.8333, 0.1667, 0.0645], ["Ga", 0.0, 0.5, 0.1034], ["Ga", 0.1667, 0.8333, 0.1034], ["Ga", 0.0, 0.0, 0.1034], ["Ga", 0.1667, 0.3333, 0.1034], ["Ga", 0.3333, 0.6667, 0.1034], ["Ga", 0.3333, 0.1667, 0.1034], ["Ga", 0.5, 0.5, 0.1034], ["Ga", 0.6667, 0.8333, 0.1034], ["Ga", 0.5, 0.0, 0.1034], ["Ga", 0.6667, 0.3333, 0.1034], ["Ga", 0.8333, 0.6667, 0.1034], ["Ga", 0.8333, 0.1667, 0.1034], ["N", 0.1667, 0.6667, 0.1162], ["N", 0.3333, 1.0, 0.1162], ["N", 0.1667, 0.1667, 0.1162], ["N", 0.3333, 0.5, 0.1162], ["N", 0.5, 0.8333, 0.1162], ["N", 0.5, 0.3333, 0.1162], ["N", 0.6667, 0.6667, 0.1162], ["N", 0.8333, 1.0, 0.1162], ["N", 0.6667, 0.1667, 0.1162], ["N", 0.8333, 0.5, 0.1162], ["N", 0.0, 0.8333, 0.1162], ["N", 1.0, 0.3333, 0.1162], ["Ga", 0.1667, 0.6667, 0.1552], ["Ga", 0.3333, 1.0, 0.1552], ["Ga", 0.1667, 0.1667, 0.1552], ["Ga", 0.3333, 0.5, 0.1552], ["Ga", 0.5, 0.8333, 0.1552], ["Ga", 0.5, 0.3333, 0.1552], ["Ga", 0.6667, 0.6667, 0.1552], ["Ga", 0.8333, 1.0, 0.1552], ["Ga", 0.6667, 0.1667, 0.1552], ["Ga", 0.8333, 0.5, 0.1552], ["Ga", 0.0, 0.8333, 0.1552], ["Ga", 1.0, 0.3333, 0.1552], ["N", 0.0, 0.5, 0.1679], ["N", 0.1667, 0.8333, 0.1679], ["N", 0.0, 0.0, 0.1679], ["N", 0.1667, 0.3333, 0.1679], ["N", 0.3333, 0.6667, 0.1679], ["N", 0.3333, 0.1667, 0.1679], ["N", 0.5, 0.5, 0.1679], ["N", 0.6667, 0.8333, 0.1679], ["N", 0.5, 0.0, 0.1679], ["N", 0.6667, 0.3333, 0.1679], ["N", 0.8333, 0.6667, 0.1679], ["N", 0.8333, 0.1667, 0.1679], ["Ga", 0.0, 0.5, 0.2069], ["Ga", 0.1667, 0.8333, 0.2069], ["Ga", 0.0, 0.0, 0.2069], ["Ga", 0.1667, 0.3333, 0.2069], ["Ga", 0.3333, 0.6667, 0.2069], ["Ga", 0.3333, 0.1667, 0.2069], ["Ga", 0.5, 0.5, 0.2069], ["Ga", 0.6667, 0.8333, 0.2069], ["Ga", 0.5, 0.0, 0.2069], ["Ga", 0.6667, 0.3333, 0.2069], ["Ga", 0.8333, 0.6667, 0.2069], ["Ga", 0.8333, 0.1667, 0.2069], ["N", 0.1667, 0.6667, 0.2196], ["N", 0.3333, 1.0, 0.2196], ["N", 0.1667, 0.1667, 0.2196], ["N", 0.3333, 0.5, 0.2196], ["N", 0.5, 0.8333, 0.2196], ["N", 0.5, 0.3333, 0.2196], ["N", 0.6667, 0.6667, 0.2196], ["N", 0.8333, 1.0, 0.2196], ["N", 0.6667, 0.1667, 0.2196], ["N", 0.8333, 0.5, 0.2196], ["N", 0.0, 0.8333, 0.2196], ["N", 1.0, 0.3333, 0.2196], ["H", 0.3333, 1.0, 0.2399], ["H", 0.1667, 0.1667, 0.2399], ["H", 0.3333, 0.5, 0.2399], ["H", 0.5, 0.8333, 0.2399], ["H", 0.6667, 0.6667, 0.2399], ["H", 0.6667, 0.1667, 0.2399], ["H", 0.8333, 0.5, 0.2399], ["H", 0.0, 0.8333, 0.2399], ["H", 1.0, 0.3333, 0.2399], ["Zn", 0.1446, 0.3444, 0.6729], ["O", 0.9128, 0.5956, 0.7005], ["Zn", 0.9734, 0.454, 0.7073], ["Zn", 0.2631, 0.4988, 0.7517], ["O", 0.6622, 0.8314, 0.9634], ["Ge", 0.5422, 0.1425, 0.8814], ["Zn", 0.6674, 0.5075, 0.9486], ["O", 0.8112, 0.9926, 0.6896], ["Ge", 0.6859, 0.2585, 0.8018], ["Zn", 0.8301, 0.9821, 0.9496], ["O", 0.8572, 0.5361, 0.8749], ["Zn", 0.022, 0.3873, 0.7964], ["O", 0.5722, 0.4669, 0.6965], ["Zn", 0.1388, 0.982, 0.7649], ["Zn", 0.3386, 0.0071, 0.6113], ["O", 0.1162, 0.3392, 0.768], ["O", 0.5521, 0.6294, 0.6409], ["O", 0.351, 0.038, 0.6495], ["Ge", 0.0632, 0.2408, 0.8518], ["O", 0.0283, 0.0202, 0.965], ["O", 0.3496, 0.9944, 0.752], ["O", 0.1237, 0.9292, 0.8778], ["O", 0.8291, 0.3028, 0.7802], ["O", 0.2277, 0.1123, 0.7918], ["O", 0.0134, 0.4963, 0.9623], ["Zn", 0.4079, 0.443, 0.8451], ["Zn", 0.9465, 0.9759, 0.6675], ["O", 0.4305, 0.4657, 0.7495], ["Zn", 0.6467, 0.9238, 0.7129], ["Zn", 0.012, 0.8358, 0.6139], ["O", 0.0417, 0.3802, 0.8642], ["O", 0.162, 0.5684, 0.8116], ["O", 0.6775, 0.8122, 0.8661], ["O", 0.1655, 0.3141, 0.9639], ["Zn", 0.3426, 0.8336, 0.7663], ["O", 0.6465, 0.3323, 0.9611], ["O", 0.3734, 0.5925, 0.8613], ["O", 0.9977, 0.5052, 0.5973], ["Zn", 0.2677, 0.8658, 0.8878], ["O", 0.5363, 0.7933, 0.8158], ["Zn", 0.0462, 0.2397, 0.7341], ["Zn", 0.1604, 0.1688, 0.6153], ["O", 0.1656, 0.5516, 0.724], ["O", 0.5846, 0.3129, 0.8912], ["O", 0.9655, 0.3566, 0.6718], ["O", 0.029, 0.2349, 0.8178], ["Zn", 0.363, 0.6226, 0.8038], ["Zn", 0.984, 0.828, 0.9487], ["Zn", 0.4976, 0.1666, 0.9449], ["Zn", 0.1701, 0.6753, 0.6143], ["O", 0.2697, 0.5594, 0.6712], ["Zn", 0.2016, 0.873, 0.6659], ["Zn", 0.1855, 0.5674, 0.8528], ["Zn", 0.3897, 0.0916, 0.7884], ["O", 0.1187, 0.1653, 0.654], ["Zn", 0.9126, 0.6765, 0.6634], ["Zn", 0.7423, 0.5909, 0.7123], ["Zn", 0.4513, 0.9299, 0.8313], ["Zn", 0.0733, 0.776, 0.7162], ["Zn", 0.5053, 0.8388, 0.6124], ["O", 0.7118, 0.1688, 0.8729], ["Zn", 0.4906, 0.6648, 0.9492], ["O", 0.5148, 0.4979, 0.5931], ["O", 0.6034, 0.0764, 0.8065], ["O", 0.3941, 0.6939, 0.7647], ["O", 0.8404, 0.6781, 0.5951], ["Zn", 0.6114, 0.9113, 0.7864], ["O", 0.6709, 0.612, 0.802], ["O", 0.531, 0.7422, 0.9112], ["O", 0.6555, 0.8308, 0.5956], ["O", 0.1808, 0.8408, 0.5949], ["O", 0.0806, 0.7239, 0.642], ["Zn", 0.7158, 0.7602, 0.9077], ["O", 0.8302, 0.6677, 0.9637], ["Zn", 0.7807, 0.1707, 0.7517], ["Zn", 0.8568, 0.3648, 0.8622], ["Ge", 0.2827, 0.6609, 0.6994], ["O", 0.843, 0.1831, 0.5955], ["O", 0.0369, 0.0601, 0.7407], ["O", 0.4674, 0.7298, 0.7064], ["O", 0.7177, 0.7287, 0.7304], ["O", 0.1838, 0.347, 0.5982], ["O", 0.4261, 0.0933, 0.8539], ["O", 0.3273, 0.6586, 0.5986], ["Zn", 0.1936, 0.2623, 0.7949], ["Zn", 0.8888, 0.8754, 0.7391], ["O", 0.145, 0.8214, 0.9617], ["O", 0.6813, 0.5744, 0.911], ["O", 0.5531, 0.2864, 0.7885], ["O", 0.1956, 0.2952, 0.707], ["Zn", 0.6765, 0.1609, 0.6119], ["Zn", 0.9991, 0.3271, 0.9541], ["Zn", 0.5314, 0.6669, 0.7406], ["Zn", 0.7883, 0.5569, 0.8192], ["Zn", 0.4052, 0.8692, 0.9389], ["O", 0.4857, 0.8956, 0.8682], ["Zn", 0.7425, 0.0154, 0.8669], ["O", 0.3524, 0.1663, 0.7027], ["O", 0.6049, 0.5239, 0.8548], ["O", 0.249, 0.8013, 0.6985], ["Zn", 0.3995, 0.3601, 0.7155], ["O", 0.6647, 0.3274, 0.5959], ["O", 0.4983, 0.012, 0.9631], ["Zn", 0.4312, 0.0584, 0.7178], ["O", 0.8465, 0.153, 0.962], ["O", 0.3283, 0.1647, 0.5953], ["Zn", 0.0108, 0.3394, 0.6061], ["O", 0.362, 0.4421, 0.8078], ["O", 0.3371, 0.6842, 0.9633], ["Zn", 0.5761, 0.4839, 0.6591], ["O", 0.1665, 0.1735, 0.9165], ["O", 0.4088, 0.3427, 0.6412], ["Ge", 0.6816, 0.488, 0.8823], ["O", 0.3265, 0.1699, 0.9631], ["O", 0.6963, 0.1766, 0.65], ["Zn", 0.0317, 0.019, 0.8962], ["O", 0.0244, 0.0023, 0.5966], ["O", 0.2332, 0.259, 0.8553], ["O", 0.8897, 0.265, 0.7218], ["Zn", 0.1351, 0.7401, 0.8169], ["Zn", 0.255, 0.0971, 0.8587], ["Zn", 0.8144, 0.3709, 0.6569], ["O", 0.6798, 0.9742, 0.7525], ["O", 0.5045, 0.0069, 0.5957], ["O", 0.9434, 0.0865, 0.8686], ["O", 0.9565, 0.7228, 0.8262], ["Zn", 0.4974, 0.33, 0.6092], ["O", 0.451, 0.0532, 0.91], ["Zn", 0.1509, 0.0887, 0.7087], ["O", 0.889, 0.8954, 0.9211], ["Zn", 0.7209, 0.7369, 0.6186], ["Zn", 0.1555, 0.6607, 0.946], ["Ge", 0.1799, 0.1729, 0.9502], ["O", 0.5028, 0.5102, 0.9626], ["O", 0.3137, 0.8865, 0.8028], ["O", 0.2651, 0.7485, 0.915], ["Zn", 0.3856, 0.5189, 0.6153], ["O", 0.7708, 0.3768, 0.828], ["O", 0.5845, 0.0568, 0.7011], ["Zn", 0.8109, 0.1634, 0.6849], ["Zn", 0.5176, 0.0272, 0.664], ["Ge", 0.493, 0.7466, 0.8775], ["O", 0.8791, 0.8137, 0.6442], ["Zn", 0.0051, 0.7333, 0.8633], ["Zn", 0.315, 0.184, 0.6641], ["O", 0.4629, 0.8496, 0.6484], ["O", 0.0698, 0.9117, 0.6885], ["Zn", 0.5141, 0.4522, 0.7846], ["O", 0.0205, 0.8066, 0.7499], ["Zn", 0.4851, 0.7084, 0.6656], ["Zn", 0.6706, 0.7177, 0.8317], ["O", 0.7622, 0.4996, 0.6465], ["O", 0.1848, 0.7372, 0.8568], ["Zn", 0.8219, 0.5076, 0.6092]]}, "definitions": "The barrier for holes is the channel's valence edge less the insulator's, and that for electrons is the insulator's conduction edge less the channel's. By our own rule, the glass's valence edge passes over one filled level for every 20 anions, which in oxides usually puts it 0.2 to 0.7 eV under the highest, and with nitrogen can put it further. Its conduction edge passes over up to as many empty levels that are spread over fewer than ten atoms.", "run_times": ["r²SCAN and HSE06 on the channel's crystal (4 atoms): 11 s on 16 vCPUs (Intel Xeon).", "melt, quench and vibrations of the glass with PET-MAD, 6 runs (137 atoms): 3,555 to 3,923 s each on 4 vCPUs (AMD EPYC).", "r²SCAN relaxation of the glass in the DFT code, 6 runs (137 atoms): 162 to 1,329 s each on 16 vCPUs (AMD EPYC, Intel Xeon).", "levels of the glass in the DFT code, once with HSE06 and twice with dielectric-dependent PBE0, 6 runs (137 atoms): 705 to 1,399 s each on 16 vCPUs (AMD EPYC, Intel Xeon).", "melt and quench of the insulator on the channel with PET-MAD, 10 runs (322 atoms): 790 to 1,720 s each on 16 vCPUs (AMD EPYC, Intel Xeon).", "r²SCAN relaxation of the stack in the DFT code, 10 runs (412 atoms): 434 to 1,582 s each on 16 vCPUs (Intel Xeon)."]}